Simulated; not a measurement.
{"formula": "Cu5Au2", "space_group": "C2/m", "property": "electric field gradients and quadrupole couplings", "method": {"name": "r²SCAN", "program": "dft", "known_error": "These runs use's own PAW data, which differ from the ground state's."}, "notes": ["The gradients are for atoms at rest. Vzz is the tensor's principal value of largest size. A coupling is the size of eQVzz/h, for the isotope's tabulated quadrupole moment Q (Stone, IAEA, INDC(NDS)-0833, 2021). A site's number counts its element's sites in the structure's order.", "Spin–orbit coupling is left out, which can move the gradients at and beside Au. In our tests it moved some heavy elements' by next to nothing, and Bi's in Bi₂Se₃ by over half."], "caution": "Some of these results are doubtful; see the notes after them.", "structure": {"cell": {"a": 8.427, "b": 3.704, "c": 6.021, "beta": 98.12}, "sites": [["Cu", "2a", 0, 0, 0], ["Cu", "4i", 0.1462, 0, 0.428], ["Cu", "4i", 0.2881, 0, 0.8568], ["Au", "4i", 0.4251, 0, 0.2768]], "relaxed_in": "r²SCAN", "starting_structure": "a calculated one from the Alexandria database"}, "values": {"sites": {"Cu1": {"Vzz_1e21_V_per_m2": 1.83, "asymmetry": 0.17, "isotope": "63Cu", "quadrupole_coupling_size_MHz": 9.72, "highest_NQR_line_MHz": 4.88}, "Cu2": {"Vzz_1e21_V_per_m2": 0.65, "asymmetry": 0.63, "isotope": "63Cu", "quadrupole_coupling_size_MHz": 3.46, "highest_NQR_line_MHz": 1.84}, "Cu3": {"Vzz_1e21_V_per_m2": -0.86, "asymmetry": 0.19, "isotope": "63Cu", "quadrupole_coupling_size_MHz": 4.55, "highest_NQR_line_MHz": 2.29}, "Au": {"Vzz_1e21_V_per_m2": 3.28, "asymmetry": 0.1, "Vzz_axis": "along b", "isotope": "197Au", "quadrupole_coupling_size_MHz": 43.3, "highest_NQR_line_MHz": 21.7}}}, "ground_state": {"method": "r²SCAN", "program": "dft", "energy_above_hull_meV_per_atom": 10, "magnetic_order": "none"}, "notes_on_the_results": {"notes": ["At Au, a coarser mesh of k-points changes the gradient by 6%.", "By Löwdin's projections in the DFT code, Au's d orbitals hold 9.75 electrons, and dxy + dx²−y² − (dxz + dyz)/2 − dz² is 0.00, with z along the axis of Vzz. These counts move charge from anions to cations, so they compare only between sites with like neighbours, and to about 0.03 electron. A positive imbalance makes Vzz more positive, but uneven p orbitals, which aren't counted, often outweigh it.", "The gradient at Au is less sure than the known error says. Those of linear gold(I) were 11 to 38% too small, and those of square-planar gold(III) up to 1.9 mm/s off, most of all where the measured one is near zero.", "At Cu1, Cu2 and Cu3, a coarser mesh of k-points may change the gradient by up to a quarter, or by 0.04 × 10²¹ V/m² where it is small."]}, "run_times": {"this_property": ["r²SCAN single point with electric field gradients (7 atoms, 4,608 k-points): 34 s on 16 vCPUs (Intel Xeon).", "r²SCAN single point with electric field gradients on a coarser k-mesh as a check (7 atoms, 2,160 k-points): 2.2 min on 4 vCPUs (Intel Xeon).", "r²SCAN single point (7 atoms, 960 k-points): 54 s on 4 vCPUs (AMD EPYC).", "Together these used 22 vCPU-minutes."]}}